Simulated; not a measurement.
{"formula": "CsHgBe2F8", "space_group": "C2/m", "property": "magnetic ground state among collinear orders", "method": {"name": "r²SCAN", "program": "dft", "known_error": "On insulators without a U in our tests, it told rightly whether a magnet has a net moment or is an antiferromagnet in 124 of 135, missed measured ordered moments by 0.4 μB on average, and gave an order to 9 of 22 that really have none. Its competing phases and elements may have used any of our builds. Put on one zero, their energies agreed within 0.13 meV per atom in nine of ten, but about one magnetic run in fifty ended in another state."}, "notes": ["The moments are spins alone, and a site's is that within a sphere whose radius is about 0.4 of its atom's shortest bond.", "A label such as F1 counts that element's sites, in the structure's order.", "The values with spin–orbit coupling rest on a further run, with no atom moved and the spins started along c. All the others leave it out."], "caution": "Some of these results are doubtful; see the notes after them.", "values": {"magnetic_order": "antiferromagnetic", "kind_of_order_is_decided_in_this_method": true, "net_moment_μB_per_formula_unit": 0.0, "site_moments_μB": {"Hg": [0.3, -0.3], "F1": [0.15, -0.15], "F3": [0.05, -0.05]}, "with_spin_orbit": {"sizes_of_spin_moments_μB": {"Hg": 0.31, "F": {"from": 0.0, "to": 0.15}}}, "without_it_on_the_same_k_points": {"sizes_of_spin_moments_μB": {"Hg": 0.3, "F": {"from": 0.0, "to": 0.15}}}, "list_of_orders": [{"order": "the ground state's order (spins opposed in half of the Hg–Hg pairs at 4.88 Å and none at 8.73 Å)", "energy_meV_per_magnetic_atom": -1.5}, {"order": "spins opposed in half of the Hg–Hg pairs at 4.88 Å and all at 8.73 Å", "energy_meV_per_magnetic_atom": -1.5}, {"order": "parallel spins", "energy_meV_per_magnetic_atom": 0}, {"order": "spins opposed in none of the Hg–Hg pairs at 4.88 Å and all at 8.73 Å", "energy_meV_per_magnetic_atom": 0.0}, {"order": "spins opposed in all of the Hg–Hg pairs at 4.88 Å and none at 8.73 Å", "energy_meV_per_magnetic_atom": 0.0}]}, "structure": {"cell": {"a": 8, "b": 5.574, "c": 8.732, "beta": 99.65}, "sites": [["Cs", "2a", 0, 0, 0], ["Hg", "2c", 0, 0, 0.5], ["Be", "4i", 0.3969, 0, 0.7048], ["F", "4i", 0.262, 0, 0.5418], ["F", "4i", 0.322, 0, 0.8488], ["F", "8j", 0.0046, 0.2715, 0.6909]], "relaxed_in": "r²SCAN", "starting_structure": "a calculated one from the Alexandria database"}, "ground_state": {"method": "r²SCAN", "program": "dft", "energy_above_hull_meV_per_atom": 66}, "notes_on_the_results": {"notes": ["By their coarse meshes of k-points, the list's energies can be several meV off.", "Spins are opposed in half of the Hg–Hg pairs at 4.88 Å and in all at 5.57 Å. The spins form alternating (110) layers, 4.6 Å apart.", "This is the lowest state found from seven collinear starts. The list's distances and energies, per Hg, are from rougher runs with fewer k-points, on the structure relaxed from parallel spins. With the full k-points, and relaxed only where that promised a gain, this state lies 1.5 meV per Hg below parallel spins. Relaxing this order promised next to no gain, so its structure is the one to which the parallel start relaxed. The list leaves out further states, from +0.1 up.", "In r²SCAN, a gap as narrow as this crystal's is often half the real one, or less."]}}